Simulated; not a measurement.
{"formula": "P4N4Cl8", "space_group": "P4_2/n", "property": "electric field gradients and quadrupole couplings", "method": {"name": "r²SCAN+rVV10", "program": "dft", "known_error": "In our tests on 74 crystals, 83 quadrupole couplings of various elements lay typically 10% from the measured ones, and within 25% four times in five, though small ones can be far off."}, "notes": ["The gradients are for atoms at rest. Vzz is the tensor's principal value of largest size. A coupling is the size of eQVzz/h, for the isotope's tabulated quadrupole moment Q (Stone, IAEA, INDC(NDS)-0833, 2021). A site's number counts its element's sites in the structure's order.", "The remaining notes are on the crystal's structure and ground state.", "A real form can lie above another if it is made at high pressure or temperature. DFT can also misrank two forms, as r²SCAN puts rutile above anatase, and hcp Co above bcc.", "In a crystal of molecules, the gap in r²SCAN+rVV10 was typically 35 to 45% narrower than by G₀W₀ in our tests."], "caution": "Some of these results are doubtful; see the notes after them.", "structure": {"origin_choice": 2, "cell": {"a": 10.693, "c": 5.844}, "sites": [["P", "8g", 0.0729, 0.2038, 0.1877], ["N", "8g", 0.1111, 0.3455, 0.1658], ["Cl", "8g", 0.05, 0.1428, 0.8658], ["Cl", "8g", 0.0997, 0.8079, 0.6792]], "relaxed_in": "r²SCAN+rVV10", "starting_structure": "a measured one from the Crystallography Open Database"}, "values": {"sites": {"P": {"Vzz_1e21_V_per_m2": -5.65, "asymmetry": 0.88}, "N": {"Vzz_1e21_V_per_m2": 6.25, "asymmetry": 0.31, "isotope": "14N", "quadrupole_coupling_size_MHz": 3.09, "highest_NQR_line_MHz": 2.56}, "Cl1": {"Vzz_1e21_V_per_m2": 28.8, "asymmetry": 0.07, "Vzz_axis": "towards a neighbouring P", "isotope": "35Cl", "quadrupole_coupling_size_MHz": 56.8, "highest_NQR_line_MHz": 28.4}, "Cl2": {"Vzz_1e21_V_per_m2": 28.8, "asymmetry": 0.06, "Vzz_axis": "towards a neighbouring P", "isotope": "35Cl", "quadrupole_coupling_size_MHz": 57.0, "highest_NQR_line_MHz": 28.5}}}, "ground_state": {"method": "r²SCAN+rVV10", "program": "dft", "energy_above_hull_meV_per_atom": 6, "magnetic_order": "none"}, "notes_on_the_results": {"notes": ["By Löwdin's projections, Cl1's p orbital along the axis of Vzz holds 1.41 electrons, and the two across it 1.92 each on average; Cl2's p orbital along the axis of Vzz holds 1.42 electrons, and the two across it 1.92 each on average. These counts move charge from anions to cations, so they compare only between sites with like neighbours, and to about 0.03 electron. In our tests such counts followed large changes of a gradient, but not always those of about 10%.", "Where the asymmetry is near 1, Vzz's sign and axis say little.", "The remaining notes are on the crystal's structure and ground state.", "The crystal lies 6 meV per atom above another structure of this formula, one from our own calculations in space group P4_1, whose strongest bonds, judged by their lengths, form chains."]}, "run_times": {"this_property": ["r²SCAN+rVV10 single point with electric field gradients (32 atoms, 72 k-points): 10 s on 16 vCPUs (AMD EPYC).", "r²SCAN+rVV10 single point (32 atoms, 72 k-points): 19 s on 16 vCPUs (AMD EPYC).", "Together these used 7.7 vCPU-minutes."]}}